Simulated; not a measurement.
{"step": "cyclo[C(CH2CH3)CH2CHCHCHCH]* → PhEt* + H*", "abbreviations": {"PhEt": "ethylbenzene, C8H10"}, "face": "Ru(10-11)", "about": "Part of a network of reactions for the thermal atomic layer deposition of Ru on itself. The slab was cut from the crystal at rev-vdW-DF2's lattice (a = 2.711, c = 4.276 Å), and is 6.5 Å thick, with its lowest 50% of atoms held. In rev-vdW-DF2 its surface energy is 10% above that of the lowest face that was tried, (0001). In rev-vdW-DF2's tests of this slab with Cl, CO and an adatom, a finer k-mesh than the energies' moved an energy of adsorption by up to 0.02 eV (1.0%), a wider cell (where the site was the same) by 0.008 eV (0.4%), and more held layers by 0.09 eV (4.8%), where the percentages are of those energies' mean size.", "method": "Plane-wave PAW DFT in our DFT code. rev-vdW-DF2 made the structures and vibrations, from starts that learned potentials proposed, and r²SCAN+rVV10, optB88-vdW and RPBE are single points on those structures. optB88-vdW is close kin to rev-vdW-DF2, so their agreement shows little, and RPBE has no dispersion, so it binds large fragments too weakly. A star marks what is adsorbed. Each fragment is alone in its cell on a clean face, where a film that grows is crowded and rough. Energies are electronic, with no zero-point energy unless they say so. The slab is Ru56, with its lowest 28 atoms held, in a cell of 0.93 nm² by 25 Å, with a dipole correction. Its k-mesh is 2×2 shifted for structures and 3×3 for energies, which are extrapolated from a Gaussian smearing of 0.2 eV. Each energy had a search for lower electronic states. rev-vdW-DF2's also tested for a magnet, and the other methods have spin only where it found one. Wavenumbers are with the slab held still, so by the reduced mass the stretch of a bond to one of its atoms is too low, by up to about half where that atom is much the lighter. Reactants and products are each at their lowest found, and apart, from runs that aren't among those timed here. Atoms count as bonded within 1.22 times the sum of their covalent radii plus 0.1 Å, and hollows of different stacking aren't told apart.", "search": "The learned potential PET-MAD began 18 scans and 40 guesses with the bonds half made, and refined the lowest, which it also tried at 24 other places. Another learned potential climbed from 32 copies of the lowest tops. DFT tried 3 of the lowest paths, and a lower one may exist. Moves between sites and conformers are taken to be faster than the step. One calculator jumped between all these structures, which is the likely cause of any warning on its trajectory's energy.", "known_errors": ["Against 15 barriers of small molecules on Ru, Rh, Ir and NiAl, derived from measurements (three are those of functionals that match molecular beams, one of them RPBE), the mean absolute error was 0.41 eV (46% of the mean size) in rev-vdW-DF2, 0.50 (55%) in r²SCAN+rVV10, 0.35 (39%) in optB88-vdW and 0.16 (18%) in RPBE. On average rev-vdW-DF2 put the 7 from the gas 0.56 eV (77%) too low, the 5 splittings on the surface 0.29 eV (31%) too low and the 3 recombinations 0.28 eV (22%) too high. In rev-vdW-DF2, 29 differences between them of over 0.2 eV (0.87 on average) were 58% off, and 86% had the right sign. So rev-vdW-DF2 missed our pass mark (0.2 eV and 25%, with differences under 50% off and 85% right in sign). RPBE met it. Trends between faces are barely tested. No measured case had a halogen, a precursor or a large ligand, or was on Mo or a silicide.", "A random 162 steps were searched again on PET-MAD alone, about three times as hard and from another seed. In rev-vdW-DF2 its top was over 0.1 eV lower (about 14% of a typical barrier) in 24, and that much higher in 11. Only 10 of the lower ones were converged saddles that lead to the products, and those were at most 0.5 eV lower.", "As a test of the program alone, VASP made r²SCAN+rVV10 single points on the same structures for 1099 steps of smaller fragments without spin. Its barriers differed from our DFT code's by a mean 0.004 eV (0.6% of their mean size), and by at most 0.03."], "outcome": "The top is a saddle that was converged on DFT's forces, with a negative curvature along its mode. DFT relaxations from its two sides gave the structures before and after it. Those could stop at 0.05 eV/Å, so either may be a shelf and no true minimum.", "top_above_the_reactants_eV": {"rev-vdW-DF2": 0.27, "r²SCAN+rVV10": 0.29, "optB88-vdW": 0.34, "RPBE": 0.23, "range": "0.11 eV, 39% of their mean size (0.07 eV without RPBE)"}, "reaction_energy_eV": {"rev-vdW-DF2": -0.78, "r²SCAN+rVV10": -0.87, "optB88-vdW": -0.66, "RPBE": -0.68, "range": "0.21 eV, 28% of their mean size (0.21 eV without RPBE)", "signs": "agree"}, "rates": {"about": "By transition-state theory, at kT/h over the highest in free energy of the top and the two sides, with no tunnelling, diffusion or count of equivalent paths. Where two fragments meet, a constant is per site, and is to be multiplied by both coverages. The adsorbate's atoms vibrate harmonically on a rigid slab, with imaginary modes and those under 50 cm⁻¹ raised to that, which understates the entropy of what is loosely bound.", "°C": [200, 300, 400], "forward": {"rev-vdW-DF2_zero_point_change_to_the_top_eV": -0.1, "rev-vdW-DF2_prefactor_over_the_top_at_300_°C_per_s": "1.2e+13", "log10_rate_constant_per_s": {"rev-vdW-DF2": [11.2, 11.6, 11.9], "r²SCAN+rVV10": [11.0, 11.4, 11.7], "optB88-vdW": [10.5, 11.0, 11.4], "RPBE": [11.6, 11.9, 12.1], "range": [1.1, 0.9, 0.7], "range_without_RPBE": [0.7, 0.6, 0.5]}}, "backward": {"rev-vdW-DF2_zero_point_change_to_the_top_eV": 0.04, "rev-vdW-DF2_prefactor_over_the_top_at_300_°C_per_s": "1.2e+13", "log10_rate_constant_per_s": {"rev-vdW-DF2": [1.4, 3.5, 4.9], "r²SCAN+rVV10": [0.2, 2.5, 4.1], "optB88-vdW": [2.0, 4.0, 5.3], "RPBE": [2.9, 4.7, 6.0], "range": [2.7, 2.2, 1.9], "range_without_RPBE": [1.8, 1.5, 1.2]}}}, "in_rev-vdW-DF2": {"apart": {"cyclo[C(CH2CH3)CH2CHCHCHCH]*": "C to 1 Ru (×4); C to 2 Ru", "PhEt*": "C to 1 Ru (×4); C to 2 Ru (×2)", "H*": "H to 3 Ru"}, "along_the_path": {"before": {"eV_against_the_top_on_the_structures_mesh": -0.06, "parting_C17–H19_Å": 1.19, "bonded": "C to 1 Ru (×4); C to 2 Ru (×2); H to 1 Ru"}, "top": {"eV_against_the_top_on_the_structures_mesh": 0.0, "parting_C17–H19_Å": 1.42, "bonded": "C to 1 Ru (×4); C to 2 Ru (×2); H to 1 Ru"}, "after": {"eV_against_the_top_on_the_structures_mesh": -0.81, "parting_C17–H19_Å": 2.58, "bonded": "C to 1 Ru (×4); C to 2 Ru (×2); H to 3 Ru"}}, "at_the_top": {"bonds_to_the_slab_Å": {"C8–Ru(s)": [2.17], "C9–Ru(s)": [2.35, 2.47], "C11–Ru(s)": [2.19], "C13–Ru(s)": [2.2], "C15–Ru(s)": [2.35, 2.44], "C17–Ru(s)": [2.25], "H19–Ru(s)": [1.7]}, "own_bonds_Å": {"C1–C5": 1.53, "C5–C8": 1.52, "C8–C9": 1.46, "C9–C11": 1.46, "C11–C13": 1.46, "C13–C15": 1.46, "C8–C17": 1.49, "C15–C17": 1.48}, "bader_charge_e": -0.5, "bader_charges_e": {"C1": 0.01, "C5": 0.06, "C8": -0.09, "C9": -0.14, "C11": -0.12, "C13": -0.12, "C15": -0.14, "C17": -0.08}, "work_function_eV": {"clean": 5.2, "with_it": 3.97}, "d_band_centre_of_the_bonded_atoms_when_clean_eV": -1.38, "largest_move_of_a_slab_atom_Å": 0.11, "wavenumbers_cm-1": "710i 59 84 111 114 142 227 250 284 315 374 387 443 512 526 542 608 650 728 763 781 819 832 869 899 930 940 964 1043 1046 1079 1107 1112 1128 1218 1245 1261 1302 1323 1334 1354 1358 1373 1408 1432 1438 1810 2859 2876 2925 2947 2966 2997 2998 3010 3048 3059", "structure_Å": "C1 0.00 0.00 3.20; H2 -0.58 0.55 3.96; H3 -0.49 0.15 2.22; H4 -0.07 -1.07 3.45; C5 1.44 0.51 3.17; H6 1.44 1.59 2.96; H7 1.89 0.38 4.18; C8 2.37 -0.18 2.18; C9 3.64 0.50 1.92; H10 3.68 1.54 2.26; C11 4.91 -0.19 1.87; H12 5.75 0.31 2.37; C13 4.93 -1.66 1.86; H14 5.77 -2.15 2.37; C15 3.66 -2.37 1.90; H16 3.72 -3.40 2.27; C17 2.40 -1.67 2.23; H18 1.92 -2.09 3.13; H19 1.27 -2.16 1.54; Ru(s) 2.16 0.41 0.10; Ru(s) 4.83 0.39 -0.24; Ru(s) 4.83 -2.31 -0.23; Ru(s) 2.15 -2.35 0.10"}}, "run_times": ["a search for a fragment's poses with the learned potential PET-MAD (75 atoms): 473 s on 16 vCPUs (AMD EPYC).", "a search for a step's saddles with the learned potential PET-MAD (75 atoms): 1,662 s on 16 vCPUs (Intel Xeon).", "rev-vdW-DF2 search for a saddle and its ends in our DFT code, with the learned potential PET-MAD choosing the steps (75 atoms): 654 s on 16 vCPUs (AMD EPYC).", "rev-vdW-DF2 relaxation of a slab in our DFT code (56 atoms): 27 s on 16 vCPUs (AMD EPYC).", "rev-vdW-DF2 single point on a slab in our DFT code, with a search for lower electronic states, 3 runs (56 to 75 atoms): 19 to 649 s each on 16 vCPUs (AMD EPYC, Intel Xeon).", "r²SCAN+rVV10 single point on a slab in our DFT code, with a search for lower electronic states, 2 runs (56 to 75 atoms): 107 to 160 s each on 16 vCPUs (AMD EPYC).", "optB88-vdW single point on a slab in our DFT code, with a search for lower electronic states, 2 runs (56 to 75 atoms): 68 to 151 s each on 16 vCPUs (Intel Xeon).", "RPBE single point on a slab in our DFT code, with a search for lower electronic states, 2 runs (56 to 75 atoms): 29 to 39 s each on 16 vCPUs (AMD EPYC).", "searches for saddles and their ends with a learned potential, and not DFT (75 atoms): 22 s on one shared H100.", "rev-vdW-DF2 force constants of an adsorbate by finite differences in our DFT code, 4 runs (75 atoms): 414 to 1,202 s each on 16 vCPUs (AMD EPYC, Intel Xeon)."]}